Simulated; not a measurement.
{"formula": "Na3BO3", "space_group": "P2_1/c", "property": "relaxed structure and formation energy", "method": {"name": "r²SCAN", "program": "dft", "known_error": "On oxides and halides in our tests, it missed measured formation enthalpies by 0.07 eV per atom and volumes by 1% on average. Its competing phases and elements may have used any of our builds. Put on one zero, their energies agreed within 0.13 meV per atom in nine of ten, but about one magnetic run in fifty ended in another state."}, "notes": ["A learned potential took the relaxation's first steps, and DFT finished it. No distortion of lower symmetry was looked for, except any that an order of spins or orbitals brings, so the crystal may be unstable against one.", "The hull is built from a list of measured and predicted phases of these elements, in the same method. Most of those were relaxed by a learned potential and then loosely by DFT, which in a few left the potential's cell as it was.", "A label such as Na1 counts that element's sites, in the structure's order.", "The formation energy is relative to bcc Na, α-rhombohedral B and O₂ molecules.", "Our list of phases has no other structure of this formula, so none was compared.", "The gap in r²SCAN is typically 20 to 30% too narrow, by our tests."], "structure": {"cell": {"a": 5.661, "b": 7.408, "c": 9.535, "beta": 123.45}, "sites": [["Na", "4e", 0.0471, 0.1503, 0.4292], ["Na", "4e", 0.2073, 0.5266, 0.4543], ["Na", "4e", 0.4019, 0.2197, 0.2763], ["B", "4e", 0.2795, 0.6608, 0.8461], ["O", "4e", 0.0589, 0.6484, 0.8702], ["O", "4e", 0.2521, 0.5828, 0.7058], ["O", "4e", 0.4853, 0.2331, 0.0473]], "relaxed_in": "r²SCAN", "before_relaxation": {"source": "a measured one from the Crystallography Open Database", "space_group": "P2_1/c", "cell": {"a": 5.687, "b": 7.53, "c": 9.589, "beta": 123.84}, "sites": [["Na", "4e", 0.0523, 0.1488, 0.4307], ["Na", "4e", 0.2082, 0.5255, 0.4563], ["Na", "4e", 0.4061, 0.2187, 0.2785], ["B", "4e", 0.2778, 0.6588, 0.8467], ["O", "4e", 0.0636, 0.6483, 0.8737], ["O", "4e", 0.2506, 0.5804, 0.7086], ["O", "4e", 0.4881, 0.2303, 0.0499]]}}, "values": {"formation_energy_eV_per_atom": -2.142, "energy_above_hull_meV_per_atom": 0, "cohesive_energy_eV_per_atom": 4.7, "band_gap_eV": 3.73, "gap_is_direct": false, "least_direct_gap_eV": 3.82, "density_g_per_cm3": 2.54, "volume_Å3_per_atom": 11.92, "magnetic_order": "none", "dimensions_of_bonding": 3, "is_polar": false, "nearest_neighbours_Å": {"B–O": 1.39, "Na–O": 2.26}, "neighbours": {"Na1": "4 O at 2.26 to 2.46 Å [NaO₄, with angles of 91 to 139°; 1 more O at 2.97 Å]", "Na2": "6 O (5 at 2.31 to 2.53 and 1 at 2.90 Å) and 4 Na (1 at 2.90, 2 at 2.95 and 1 at 2.96 Å)", "Na3": "5 O at 2.36 to 2.48 Å [1 more O at 3.10 Å]", "B": "3 O at 1.39 Å", "O1": "1 B at 1.39 Å and 6 Na (4 at 2.29 to 2.53 and 2 at 2.90 to 2.97 Å)", "O2 and O3": "1 B at 1.39 Å and 5 Na at 2.26 to 2.48 Å"}, "shortest_distances_of_other_pairs_Å": {"Na–B": 2.63, "Na–Na": 2.8}, "lowest_mixture_of_other_formulas": [{"formula": "Na4B2O5", "space_group": "C2/c", "share_of_atoms": 0.786, "formation_energy_eV_per_atom": -2.263, "structure_is_from": "the Materials Project"}, {"formula": "Na2O", "space_group": "Fm-3m", "share_of_atoms": 0.214, "formation_energy_eV_per_atom": -1.356, "structure_is_from": "the Materials Project"}], "energy_above_that_mixture_meV_per_atom": -73}, "measured": ["Measured at an unlisted temperature: a = 5.687 Å, b = 7.530 Å, c = 9.589 Å and β = 123.84° (König and Hoppe, Zeitschrift für anorganische und allgemeine Chemie 434, 225, 1977; COD 1527666). The relaxed volume is 2.2% smaller. In the measured cell, the relaxed fractional coordinates put every atom within 0.04 Å of its measured place.", "Measured: volume 12.18 Å³/atom (diffraction)."], "notes_on_the_results": {"notes": ["Through its 4 O, Na1 shares edges with 4 Na, and corners with 8 Na (Na–O–Na 76 to 162°) and 4 B. Through its 6 O, Na2 shares edges with 8 Na and 2 B, and corners with 8 Na (Na–O–Na 76 to 153°) and 2 B. Through its 5 O, Na3 shares edges with 5 Na and 1 B, and corners with 10 Na (Na–O–Na 81 to 162°) and 3 B. Through its 3 O, B shares edges with 3 Na, and corners with 9 Na.", "The relaxed crystal is itself among the listed phases, one from the Materials Project, and the Materials Project or the COD lists a sample in its space group.", "No moments survive from a start with parallel spins.", "The band gap is indirect, from the zone-boundary point k = (0.5, 0, 0) to Γ. The least direct gap lies at Γ. Here k is in the reciprocal axes of the conventional cell."]}, "run_times": {"relaxation_and_ground_state": ["r²SCAN single point, 2 runs (28 atoms): 32 s (120 k-points) and 46 s (36 k-points, spin-polarised) on 4 vCPUs (Intel Xeon).", "r²SCAN relaxation (28 atoms, 36 k-points, 5 steps): 12 s on 4 vCPUs (AMD EPYC 9R45).", "r²SCAN single point with band energies (28 atoms, 36 k-points, bands at 75 k-points): 8 s on 16 vCPUs (AMD EPYC).", "r²SCAN single point with band energies (28 atoms, 36 k-points, bands at 10 k-points): 14 s on 4 vCPUs (Intel Xeon 6975P-C).", "Together these used 9.1 vCPU-minutes."]}}